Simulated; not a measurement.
{"formula": "Ac3Si2S8I", "space_group": "C2/c", "property": "point defect", "of": {"defect": "N on S's site", "site": ["S", "8f", 0.1515, 0.1042, 0.8459]}, "method": {"name": "HSE06 supercell at one k-point, with the atoms held where r²SCAN+rVV10 left them after a search in PBEsol, and corrected for its size", "program": "VASP 6.6.1, with our DFT code for the band gap and the permittivities, and pydefect 0.10.1 for the correction", "known_error": "Only two deep acceptors' levels were checked, which were 0.06 and 0.13 eV deeper than measured; it binds localised holes less deeply than our study in r²SCAN, by up to 2 eV in the widest gaps."}, "notes": ["Only the nearest neighbours are listed, so longer bonds may be left out.", "The remaining notes are on the crystal's structure and ground state.", "The gap in r²SCAN+rVV10 is typically 20 to 30% too narrow, by our tests."], "caution": "Some of these results are doubtful; see the notes after them.", "values": {"host_band_gap_eV": 4.01, "stable_charges": [0, -1], "further_charges_may_be_stable": true, "transition_levels": [{"charges": "0/-1", "above_valence_band_eV": 0.65, "below_conduction_band_eV": 3.36}]}, "structure": {"cell": {"a": 16.533, "b": 8.113, "c": 11.149, "beta": 98.15}, "sites": [["Ac", "4e", 0, 0.0891, 0.25], ["Ac", "8f", 0.1953, 0.3831, 0.6782], ["Si", "8f", 0.1599, 0.0374, 0.0304], ["S", "8f", 0.0702, 0.1467, 0.5416], ["S", "8f", 0.1457, 0.2379, 0.1461], ["S", "8f", 0.1515, 0.1042, 0.8459], ["S", "8f", 0.2223, 0.4313, 0.4146], ["I", "4e", 0, 0.5155, 0.25]], "relaxed_in": "r²SCAN+rVV10", "starting_structure": "a guess, made by putting other elements into another crystal's structure, and relaxing or resizing it with learned potentials"}, "ground_state": {"method": "r²SCAN+rVV10", "program": "our DFT code", "energy_above_hull_meV_per_atom": 0, "magnetic_order": "none"}, "notes_on_the_results": {"notes": ["Charges from +1 to −1 were calculated, in a supercell of 84 atoms whose images lie 11.1 Å apart. There, at one mean-value k-point, away from Γ, VASP relaxed ten defect structures with PBEsol, and then, with r²SCAN+rVV10, the best at each charge that the defect held. A relaxation stops, often at its first step in the second functional, once it is predicted to gain under 4 meV more in the first or 8 meV in the second, and that gain is counted. One that runs out of steps may have up to 50 meV left. The size correction (after Kumagai and Oba) uses a static permittivity of 10.8 to 12.1 by axis. Of three sites it is on the one that is lowest at a charge of −1, by 0.12 and 0.56 eV in PBEsol. Its other charges were started only there, and on another site its levels may differ. Of the four sites that S has, only three were calculated.", "VASP then ran HSE06 on two of the defect's structures and on the perfect cell, with the atoms held. Those are the states that were stable in r²SCAN or might become so, and the hybrid hasn't tested any other charge. The valence-band top is the perfect cell's highest level, moved by r²SCAN's step from its k-point to the true top, and the gap of 4.0 eV is HSE06's by our DFT code. These values leave out spin–orbit coupling, which narrows the ground state's gap by 0.08 eV.", "As the Fermi level rises through the gap, the defect's charge goes from 0 to −1. (0/−1) lies 0.65 eV above the valence-band top and 3.36 eV below the conduction-band bottom. No positive state was found to be stable in the gap (but no starting structure put a second hole into the first one's distortion).", "Counting from the valence-band top, the study from r²SCAN+rVV10's energies, in the same gap, has (0/−1) at 0.81 eV. That study's energy at a charge of 0 isn't plain r²SCAN's, whose self-interaction tends to spread a carrier. The trapped hole's energy is taken from its orbital, as calculated in the same structure without that carrier.", "At a charge of −1, it has 1 Si at 1.69 Å and 1 Ac at 2.69 Å, where S had 1 Si at 2.11 Å and 1 Ac at 3.02 Å, and lies 0.3 Å off the site. At a charge of 0, with one unpaired electron and 76% of the atoms' spin on one N, it has 1 Si at 1.72 Å and 1 Ac at 2.83 Å, where S had 1 Si at 2.11 Å and 1 Ac at 3.02 Å, and lies 0.3 Å off the site.", "With self-interaction taken out, the study in r²SCAN traps a hole 0.81 eV from the valence-band top, at a charge of 0. Methods can differ by half an eV or more on such a carrier, even on one structure.", "HSE06 often makes so wide a gap too narrow, by a few tenths of an eV or, in the widest, by over 2 eV, so levels may lie further from one edge or both than is given, and one just inside the true gap may be missed."]}, "run_times": {"this_property": ["Our DFT code, r²SCAN single point (28 atoms, 18 k-points): 1.7 min on 4 vCPUs (Intel Xeon).", "Our DFT code, r²SCAN single point (28 atoms, 64 k-points): 20 s on 16 vCPUs (AMD EPYC).", "Our DFT code, r²SCAN single point with band energies, 4 runs (28 atoms): from 19 s (18 k-points, bands at 24 k-points) to 1.9 min (18 k-points, bands at 50 k-points) on 16 vCPUs, summing to 3.4 min.", "Our DFT code, HSE06 single point with band energies (28 atoms, 9 k-points, bands at 1 k-point): 5.7 min on 32 vCPUs (Intel Xeon).", "Our DFT code, r²SCAN DFPT Γ-point phonons, permittivity and Born charges with their ground state (28 atoms, 18 k-points, 144-point k-mesh for the field's response in a reduced basis): 85 min on 16 vCPUs (Intel Xeon).", "pydefect, finite-size charge corrections, 19 runs: 2 to 5 s each on 4 vCPUs, summing to 55 s.", "Its runs, timed or not, include those on the perfect crystal, and the semilocal search for the defect's structures."]}}